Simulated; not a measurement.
{"material": "amorphous As₃₄Ag₂₁Se₂₃S₂₂", "family": "selector and phase-change alloys", "design": {"base": "As", "second": "S", "second_percent": 22, "third": "Ag", "third_percent": 21, "fourth": "Se", "fourth_percent": 23}, "nominal_atomic_percent": {"Ag": 21.0, "As": 34.0, "S": 22.0, "Se": 23.0}, "method": "One cell of this glass, which learned potentials quenched from the melt and DFT then relaxed. One cell's values scatter about the glass's. The melts were cooled under a load, which was chosen to bring six trial glasses near their measured densities. So fast a quench leaves more disorder than a real glass has, and the composition may really crystallise or unmix. VASP then calculated the cells in r²SCAN+rVV10 at one k-point, without spin. A cell counts as relaxed if no force is over 0.15 eV/Å. A learned potential proposes how the ions follow a strain or a field, and directions in which it slides are pinned. That can leave one cell's modulus a fifth too high. The moduli are Voigt's averages, an upper bound. Neighbours are counted within 0.4 Å of the sum of their covalent radii but not across four-membered rings, and their means are over the atoms. The mean bond length averages each kind of bond's median. The formation energy is from the elements' crystals and molecules, whose runs had their own cutoff and k-meshes, with no correction. The electrons' responses are plain r²SCAN's. The spectrum is of independent electrons on a finer mesh, with the empty bands raised by HSE06's shift. Tauc's line is fitted where α is 100,000 to 400,000 per cm. The index is at 1550 nm, from that spectrum alone. The index leaves out the defects' absorption, below the Tauc gap or under 0.25 eV in r²SCAN. A nearly gapless cell's index can be a fifth from the others'.", "check_against_measurements": {"summary": "Against measurements on chalcogenide films and glasses, this method's mean error, and its root-mean-square error in a change, were: density 3% low and 4% (32 cases, and 1 with no value); Young's modulus 14% low and 20% (32 cases); index 7% high and 11% (18 cases); dielectric constant κ 4% high and 24% (8 cases, and 2 with no value); Tauc gap 22% low and 29% (27 cases). Over amorphous materials of all sorts, they were 1% high and 2% for 50 bond lengths, and 1% high and 13% for 53 coordination numbers. Between like materials the Tauc gap did no better than predicting no change. There were too few cases to judge dielectric constant κ. No formation energy or thermal conductivity was compared.", "properties": {"density": {"bar": "met", "least_change_taken_as_resolved": "10%"}, "Young's modulus": {"bar": "missed, with an error in a change of 20%, against a bar of 13% and 44% for predicting no change", "least_change_taken_as_resolved": "22%"}, "refractive index": {"bar": "missed, with an error in a change of 11%, against a bar of 3.5% and 22% for predicting no change", "least_change_taken_as_resolved": "13%"}, "mean bond length": {"bar": "missed, with an error in a change of 2.7% among films, against a bar of 2% and 22% for predicting no change", "least_change_taken_as_resolved": "4%"}, "mean coordination number": {"bar": "missed, with an error in a change of 13% (15% among films), against a bar of 10% and 69% for predicting no change", "least_change_taken_as_resolved": "17%"}}, "failed": {"Tauc gap, between like materials": "an error in a change of 29%, against a bar of 9% and 24% for predicting no change"}}, "atoms_in_the_cell": {"Ag": 21, "As": 35, "S": 22, "Se": 23}, "density_g_per_cm3": 5.132, "youngs_modulus_gpa": 26.819, "mean_coordination": 3.545, "mean_bond_length_angstrom": 2.561, "formation_energy_ev_per_atom": -0.034, "refractive_index": 3.609, "tauc_gap_ev": 1.022, "bulk_modulus_gpa": 29.532, "shear_modulus_gpa": 9.943, "hse06_gap_between_levels_at_gamma_ev": 0.464, "failures": ["It gave no response to a field. Its gap in r²SCAN is under 0.25 eV, which is too narrow for a finite field."], "structure_from_the_learned_potential": {"cubic_cell_side_angstrom": 13.282, "positions_angstrom": {"Ag": [[3.968, 12.712, 7.255], [7.282, 1.202, 11.567], [2.014, 2.355, 3.114], [5.331, 10.256, 0.456], [0.002, 10.797, 1.29], [12.645, 0.297, 5.806], [3.061, 6.648, 8.637], [1.889, 11.085, 3.768], [12.721, 9.487, 9.155], [10.884, 13.271, 9.307], [3.042, 3.629, 10.309], [1.626, 5.169, 6.017], [9.35, 8.287, 10.969], [4.341, 12.729, 10.202], [2.659, 7.871, 2.529], [7.979, 12.667, 9.513], [6.003, 6.311, 0.023], [13.149, 5.982, 1.929], [2.214, 9.545, 8.582], [4.201, 5.31, 1.93], [6.806, 5.354, 9.241]], "As": [[7.09, 2.877, 1.766], [8.019, 8.252, 5.04], [10.686, 8.669, 0.164], [8.754, 11.61, 12.527], [5.223, 3.076, 5.177], [2.255, 3.38, 7.826], [2.055, 3.185, 12.641], [8.921, 4.634, 12.161], [7.14, 12.743, 2.591], [9.509, 2.245, 1.805], [8.923, 7.422, 1.446], [4.136, 2.011, 7.104], [11.987, 0.684, 12.73], [13.022, 13.051, 10.622], [3.934, 0.115, 0.888], [2.029, 5.306, 0.475], [9.491, 2.411, 8.322], [1.08, 8.715, 5.504], [7.826, 9.285, 8.517], [1.688, 13.067, 8.839], [10.064, 11.162, 6.946], [5.345, 8.827, 8.487], [11.939, 3.823, 10.376], [2.16, 10.76, 12.406], [5.732, 2.958, 8.707], [2.208, 13.242, 12.412], [2.495, 6.969, 11.983], [12.073, 2.699, 4.424], [4.679, 1.041, 3.808], [10.139, 3.883, 3.525], [6.393, 6.338, 5.068], [12.17, 6.189, 11.138], [9.947, 5.204, 6.366], [11.486, 9.927, 3.928], [5.604, 10.025, 4.144]], "S": [[7.269, 10.472, 2.49], [4.92, 1.831, 10.444], [6.266, 12.942, 4.696], [7.656, 6.31, 11.411], [7.752, 11.202, 7.342], [1.083, 6.949, 4.131], [3.413, 10.477, 10.574], [9.446, 1.889, 10.496], [9.21, 4.694, 8.469], [12.141, 9.011, 5.892], [8.943, 7.961, 7.066], [13.177, 3.569, 2.696], [10.328, 0.075, 6.86], [4.066, 5.927, 10.762], [8.793, 3.566, 5.313], [12.716, 8.3, 1.017], [9.608, 10.837, 4.756], [5.14, 7.723, 3.825], [0.547, 5.04, 10.045], [7.032, 3.407, 12.865], [3.932, 10.429, 2.721], [9.962, 5.528, 0.692]], "Se": [[4.257, 10.188, 6.858], [9.816, 7.251, 3.723], [12.811, 11.947, 3.774], [0.532, 1.696, 7.847], [12.204, 4.203, 6.364], [3.45, 4.356, 4.325], [9.43, 0.197, 3.066], [0.479, 11.494, 7.6], [7.433, 9.668, 12.198], [12.354, 3.072, 12.653], [11.177, 7.401, 9.37], [9.976, 11.132, 10.55], [2.634, 0.344, 4.782], [0.578, 0.185, 0.896], [13.13, 10.819, 11.512], [3.82, 2.541, 0.884], [5.67, 12.68, 12.726], [5.455, 6.665, 7.381], [7.331, 1.444, 7.716], [4.004, 7.959, 0.315], [0.935, 7.431, 7.57], [10.368, 10.876, 1.001], [6.834, 5.162, 2.41]]}}, "structure_relaxed_by_dft": {"cubic_cell_side_angstrom": 13.384, "positions_angstrom": {"Ag": [[4.009, 12.893, 7.431], [7.278, 1.277, 11.546], [1.95, 2.375, 3.286], [5.423, 10.472, 0.328], [0.415, 10.529, 1.524], [12.776, 0.16, 5.882], [3.038, 6.699, 8.703], [1.967, 11.134, 3.889], [12.909, 9.409, 9.327], [10.51, 13.135, 9.425], [3.016, 3.733, 10.355], [1.683, 5.28, 6.261], [9.194, 8.453, 10.826], [4.529, 12.827, 10.311], [2.683, 8.339, 2.472], [7.462, 12.317, 9.818], [5.978, 6.167, 0.116], [13.116, 5.994, 2.189], [2.303, 9.61, 8.661], [4.168, 5.544, 2.182], [6.863, 5.709, 9.272]], "As": [[7.127, 2.906, 1.623], [8.122, 8.28, 4.919], [10.867, 8.666, 0.108], [9.191, 11.84, 12.545], [5.212, 3.122, 5.258], [2.182, 3.361, 7.924], [2.273, 3.524, 12.801], [8.958, 4.818, 12.15], [7.103, 12.841, 2.623], [9.554, 2.231, 1.707], [9.057, 7.477, 1.392], [4.13, 2.066, 7.211], [12.091, 0.599, 12.783], [12.859, 12.903, 10.624], [3.892, 0.223, 0.937], [2.084, 5.571, 0.582], [9.514, 2.356, 8.51], [1.127, 8.845, 5.448], [7.921, 9.212, 8.404], [1.568, 13.138, 9.04], [10.18, 11.234, 6.997], [5.412, 8.944, 8.491], [12.136, 3.87, 10.501], [2.312, 10.977, 12.499], [5.741, 3.003, 8.816], [2.22, 0.075, 12.515], [2.612, 7.17, 12.086], [12.165, 2.67, 4.466], [4.764, 1.067, 3.882], [10.149, 3.764, 3.552], [6.474, 6.376, 5.043], [12.253, 6.248, 11.305], [9.789, 5.025, 6.361], [11.571, 10.046, 3.91], [5.707, 10.058, 4.093]], "S": [[7.29, 10.54, 2.433], [4.869, 1.897, 10.552], [6.369, 13.072, 4.773], [7.663, 6.549, 11.552], [7.862, 11.263, 7.475], [1.273, 7.121, 4.065], [3.523, 10.591, 10.646], [9.559, 1.763, 10.692], [9.108, 4.634, 8.523], [12.27, 9.045, 5.826], [9.101, 7.991, 6.934], [13.227, 3.557, 2.708], [10.43, 0.031, 6.931], [4.086, 6.033, 10.795], [8.801, 3.281, 5.32], [12.837, 8.242, 1.087], [9.667, 10.899, 4.798], [5.236, 7.746, 3.747], [0.597, 5.162, 10.225], [7.055, 3.565, 12.84], [4.022, 10.601, 2.702], [10.014, 5.533, 0.641]], "Se": [[4.318, 10.394, 6.934], [9.943, 7.281, 3.644], [12.967, 12.028, 3.764], [0.499, 1.614, 7.932], [12.199, 4.247, 6.333], [3.379, 4.403, 4.466], [9.425, 0.165, 2.933], [0.463, 11.511, 7.748], [7.431, 10.315, 11.855], [12.624, 2.975, 12.741], [11.243, 7.4, 9.502], [10.403, 10.853, 10.692], [2.673, 0.325, 4.755], [0.536, 0.012, 0.862], [13.365, 10.764, 11.676], [3.774, 2.674, 1.07], [5.698, 13.005, 12.906], [5.444, 6.797, 7.35], [7.317, 1.375, 7.987], [4.228, 8.088, 0.259], [0.988, 7.561, 7.565], [10.399, 10.847, 1.018], [6.896, 5.148, 2.43]]}}, "run_times": ["melt and quench on the learned potential PET-MAD-S 1.6 (with VASP's single points, to correct its pressure), 6 runs (99 to 101 atoms): 3,956 to 4,280 s each on 4 vCPUs (AMD EPYC, Intel Xeon).", "r²SCAN+rVV10 relaxation in VASP, 6 runs (99 to 101 atoms): 509 to 2,115 s each on 16 vCPUs (AMD EPYC, Intel Xeon).", "a step, with no result, 4 runs: 83 to 141 s each on 16 vCPUs (AMD EPYC, Intel Xeon).", "r²SCAN+rVV10 elastic constants in VASP, 6 runs (99 to 101 atoms): 745 to 1,544 s each on 16 vCPUs (AMD EPYC, Intel Xeon).", "HSE06 levels in VASP, 4 runs (99 to 101 atoms): 277 to 334 s each on 16 vCPUs (AMD EPYC).", "r²SCAN optical spectrum in VASP, 4 runs (99 to 101 atoms): 554 to 976 s each on 16 vCPUs (AMD EPYC)."]}